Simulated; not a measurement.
{"property": "capture of carriers at a defect's level", "host": "4H-SiC", "formula": "SiC", "space_group": "P6_3mc", "defect": "N on a site of C next to O on a site of C", "symbol": "N_C–O_C", "level": "(0/-1)", "lies_on": "the hexagonal site of C and the quasi-cubic site of C", "method": "Every value is calculated by DFT, and not measured, in our plane-wave PAW DFT code. Each is under its method's name: the screened hybrid HSE06; DD-r²SCAN, which is r²SCAN with a share of 1/ε∞ = 0.151 of unscreened exact exchange; the middle-range hybrid HISS; or plain r²SCAN, whose gap is too narrow. The cell has 160 sites, on r²SCAN's lattice, with a shifted 2×2×2 k-mesh and smooth cutoffs centred on 510 eV (HSE06 and HISS) and 540 eV (DD-r²SCAN and r²SCAN). Each charge's start came from a search of many sites, shapes and spins in r²SCAN and HSE06, on an earlier build. HSE06 relaxed those starts. To find two states that a downhill path joins, one charge's structure is then given the other charge and relaxed. Each method relaxed both states at those spins, and followed each along the line through the minima, with closed shells kept unpolarised. Lower electronic states were searched for at both minima's structures, and not at the other points. The points take a looser SCF tolerance than the default, which moved a test's energy by under 0.2 meV. Where the carrier leaves its orbital on the defect, the difference of the two curves is extended as a straight line. Levels have Kumagai and Oba's correction (Phys. Rev. B 89, 195205), and count from that method's own band edges. The ions beyond the cell are added, as a second vibration that a point charge displaces, to the relaxation energies, Huang–Rhys factors, light, barriers and cross-sections. Cross-sections follow Alkauskas, Yan and Van de Walle (Phys. Rev. B 90, 075202), on each method's anharmonic curves. All take HSE06's electron–phonon coupling with the bands within 26 meV of the edge, uncorrected for the cell's charge, and a point charge's Sommerfeld factor at HSE06's harmonic mean mass. That analysis is by our own code. There is no spin–orbit coupling, dispersion term, vibrational entropy or narrowing of the gap by vibrations.", "lab_check": {"result": "This kind missed most of the marks that were set before it was compared with measurements. Only its levels passed. The figures are HSE06's, mostly for Si, Ge and GaN, and no gate oxide or silicon nitride was checked.", "levels": "Passed in HSE06 and DD-r²SCAN, and missed in the other two. 55 of 57 were found, and missed by 0.13 eV on average (10% of the gap), and by up to 0.67. DD-r²SCAN's missed by 0.13, HISS's by 0.18 and r²SCAN's by 0.28. Differences within a host missed by 0.14 eV, which is 90% of their mean size, though those over 0.2 eV had the right sign in 93% of pairs. The only three in oxides (Ga₂O₃ and ZnO) were all about 0.4 eV too shallow (34 to 71% of their depth). HSE06's gaps of GaN and AlN are 8% too narrow, and the other hybrids' 5 to 16% too wide. Oxides' gaps may be further off.", "relaxation_energies": "Missed. 20 were too large by 0.17 eV on average (53% of the measured mean), as an offset and not a factor, and the other hybrids' were larger still. In GaN about 0.07 eV of that comes from how the measured ones are defined. Changes within a host were good to 28%, and those over 0.1 eV had the right sign in 96% of pairs. Ten phonon energies were 37% too low, largely as they leave out the ions beyond the cell.", "light": "Missed. All 16 energies were too low, by 0.45 eV on average (17%; DD-r²SCAN's missed by 12% and HISS's by 11%) and by up to 1.3 in ZnO, though changes over 0.2 eV within a host all had the right sign. Ten widths in GaN were within 11% on average, but their order was unreliable.", "cross_sections": "Missed badly. 30 of 44 got a value. The 16 that release under three times their relaxation energy were off by a median factor of 10, and by up to 10⁵. The other 14 were off by a median factor of about 6,000, and by up to 10¹⁰ or more, nearly all too low, as were all 7 at attractive centres.", "barriers": "Missed. The cross-sections' own had a value for only 11, which missed by 0.02 eV on average, or as much as their size. Of the 16 classical barriers on the curves, 8 were under 0.1 eV, and the rest were 0.12 to 2.3 eV. So a high barrier or a small cross-section here doesn't show that the real capture is slow."}, "known_error": "A random sample, of 69 levels of 25 defects, was repeated in HSE06 in a cell about twice as large, at one k-point. In gaps over 2 eV the levels moved by 0.3% of the gap on average, the relaxation energies by 1.5% of their mean and the barriers by 5% of theirs. In narrower gaps those were 1.3%, 7% and 27%, the last mostly in a few cases. Cross-sections typically moved under twofold, but at worst by over 10⁵ (in Ge). By the later, fuller set of those repeats, about one in nine distances between the minima, and one in seven Huang–Rhys factors, moved by 10% or more. Searching 26 crossings in all coordinates changed their barriers by about 20% of their mean, and lowered 5 by over 0.1 eV. In a small cell, VASP's HSE06 repeated 172 sums of the two relaxation energies to 0.3% of their mean in the wider gaps, and to 0.5% in the narrower. In one more it ended in another electronic state, and was 55% higher. A barrier that rests on an extended curve is rough. Searching 61 defects again, with three times the random moves, found a lower state at 7 of their 183 stable charges (4%).", "definitions": "Q is the mass-weighted distance along the straight line from the higher charge's minimum (x = 0) to the lower's (x = 1). A charge's relaxation energy is its energy at the other's structure above its own minimum. Its phonon energy is from the cell's curvature along Q about that minimum, and its Huang–Rhys factor counts the phonons in its relaxation. A barrier on the curves is the least classical energy at which the two states meet, with the carrier at its band's edge. Tunnelling or a crossing off the line can make a real activation energy far lower, and a repulsive centre's field adds to it. Marcus's is (released − λ)²/4λ, for the mean relaxation energy λ, where the two are within twofold. A capture is inverted if it releases more than the final charge's relaxation energy. Light's energies are vertical ones, between the level and that band's edge. They're given where they lie in the gap and both charges keep the carrier on the defect, and don't show that it glows. A width is at half height, for a Gaussian. It takes one vibration along the line for all those in the cell, and so is narrower than they would give wherever soft and stiff ones both take part. A cross-section is for direct capture by many phonons alone, into one final structure, and is the coefficient over √(3kT/m), with the density-of-states mass. It leaves out capture through excited or hydrogen-like states, other vibrations, Auger capture and light, so a real one can be far larger. The carrier is taken to be in its band, though many oxides trap holes by themselves. A host's atom between the sites, with an empty site beside it, has sometimes just swung aside by about 1 Å, with its bonds whole. A small v is a vacancy.", "notes_with_values_in_HSE06_unless_they_name_another_method": ["Some of these results are doubtful; see the notes after them."], "band_gap_eV": {"HSE06": 3.14, "DD-r²SCAN": 3.5, "HISS": 3.68, "r²SCAN": 2.61}, "level_above_valence_band_eV": {"HSE06": 3.03, "DD-r²SCAN": 3.28, "HISS": 3.5, "r²SCAN": 2.69}, "distance_between_the_minima_u½Å": {"HSE06": 2.48, "DD-r²SCAN": 2.66, "HISS": 2.42, "r²SCAN": 2.63}, "longest_move_of_an_atom_Å": {"HSE06": 0.29, "DD-r²SCAN": 0.29, "HISS": 0.28, "r²SCAN": 0.29}, "part_of_each_relaxation_energy_from_ions_beyond_the_cell_eV": 0.09, "states": [{"charge": 0, "net_spin_μB": 1, "structure_in_HSE06": "One O lies 0.76 Å from a 4-fold site of C, with 2 Si at 1.66 Å. One N lies on a 4-fold site of C, with 3 Si at 1.78 Å. Those two atoms are 3.49 Å apart. Of the host's other atoms, these have drawn together: Si–Si from 3.08 to 2.47 Å.", "relaxation_energy_eV": {"HSE06": 0.89, "DD-r²SCAN": 1.0, "HISS": 0.98, "r²SCAN": 0.9}, "phonon_energy_meV": {"HSE06": 34, "DD-r²SCAN": 35, "HISS": 37, "r²SCAN": 34}, "Huang_Rhys_factor": {"HSE06": 24.0, "DD-r²SCAN": 27.0, "HISS": 25.0, "r²SCAN": 25.0}}, {"charge": -1, "net_spin_μB": 0, "structure_in_HSE06": "One O lies 0.95 Å from a 4-fold site of C, with 2 Si at 1.63 to 1.68 Å. One N lies 0.37 Å from a 4-fold site of C, with 3 Si at 1.75 to 1.78 Å. Those two atoms are 3.84 Å apart. Of the host's other atoms, these have drawn together: Si–Si from 3.08 to 2.49 Å.", "relaxation_is_a_rough_one_from_an_extended_curve_in": "r²SCAN", "relaxation_energy_eV": {"HSE06": 0.47, "DD-r²SCAN": 0.51, "HISS": 0.56, "r²SCAN": 0.42}, "phonon_energy_meV": {"HSE06": 31, "DD-r²SCAN": 32, "HISS": 33, "r²SCAN": 29}, "Huang_Rhys_factor": {"HSE06": 13.0, "DD-r²SCAN": 14.0, "HISS": 15.0, "r²SCAN": 12.0}}], "electron_capture": {"reaction": "N_C–O_C(0) + e⁻ → N_C–O_C(-1)", "centre": "neutral", "energy_released_eV": {"HSE06": 0.11, "DD-r²SCAN": 0.22, "HISS": 0.18, "r²SCAN": -0.09}, "barrier_on_the_curves_eV": {"DD-r²SCAN": 0.08}, "Marcus's_barrier_eV": {"HSE06": 0.12, "DD-r²SCAN": 0.09, "HISS": 0.11}, "absorbed_light_that_frees_the_carrier_eV": {"HSE06": 1.0, "DD-r²SCAN": 1.22, "HISS": 1.16, "r²SCAN": 0.82}, "direct_multiphonon_cross_section_at_300_K_cm²": {"HSE06": 6.5e-16, "DD-r²SCAN": 4.7e-15, "HISS": 1.2e-15, "r²SCAN": 7.7e-18}, "its_range_among_the_hybrids_in_decades": 0.9, "in_HSE06": {"coupling_eV_per_u½Å": 0.079, "coupling_taken_at": "N_C–O_C(-1)", "Sommerfeld_factor_at_300_K": 1.0, "coefficient_at_300_K_cm³_per_s": 1.3e-08, "cross_section_cm²": {"150 K": 7.3e-17, "450 K": 1.5e-15}, "its_activation_energy_near_300_K_eV": 0.07}}, "hole_capture": {"reaction": "N_C–O_C(-1) + h⁺ → N_C–O_C(0)", "centre": "attractive", "energy_released_eV": {"HSE06": 3.03, "DD-r²SCAN": 3.28, "HISS": 3.5, "r²SCAN": 2.69}, "barrier_rests_on_an_extended_curve_in": "HSE06, DD-r²SCAN, HISS and r²SCAN", "barrier_on_the_curves_eV": {"HSE06": "over 2.5", "DD-r²SCAN": "over 2.5", "HISS": "over 2.5"}, "Marcus's_barrier_eV": {"HSE06": 2.03, "DD-r²SCAN": 2.11, "HISS": 2.43}, "emitted_light_eV": {"HSE06": 2.14, "DD-r²SCAN": 2.28, "HISS": 2.52, "r²SCAN": 1.79}, "its_width_at_0_K_eV": {"HSE06": 0.46, "DD-r²SCAN": 0.47, "HISS": 0.49, "r²SCAN": 0.45}, "doubts_on_the_cross_section": "In HSE06 the capture releases over three times its relaxation energy, where one vibration gives far too little, and other routes usually take over. An attractive centre often captures much faster through its hydrogen-like states.", "direct_multiphonon_cross_section_at_300_K_cm²": {"HSE06": "under 1e-24", "DD-r²SCAN": "under 1e-24", "HISS": "under 1e-24", "r²SCAN": 5e-23}, "in_HSE06": {"coupling_eV_per_u½Å": 0.034, "coupling_taken_at": "N_C–O_C(-1)", "Sommerfeld_factor_at_300_K": 13.0}}, "agreement_between_methods": {"the_level_lies": {"in the gap's upper half": "HSE06, DD-r²SCAN and HISS", "outside the gap": "r²SCAN"}, "the_lower_barrier_on_the_curves_is": {"the electron's": "HSE06, DD-r²SCAN, HISS and r²SCAN"}, "the_electron's_capture_is": {"not inverted": "HSE06, DD-r²SCAN, HISS and r²SCAN"}, "the_hole's_capture_is": {"inverted": "HSE06, DD-r²SCAN, HISS and r²SCAN"}, "range_of_λ_among_the_hybrids_as_percent_of_its_mean": 12}, "atoms_in_HSE06": {"orbital_that_takes_the_carrier": "By Löwdin's projections at x = 0.5 and one k-point, which can make like atoms differ, it has 44% on Si6 (mostly p) and 5% on N1 (mostly p), and 10% on the half of the atoms that is furthest from the defect.", "bonds_and_near_distances_that_change_most_Å_from_0_to_-1": ["Si2–C2 1.859 → 1.970", "C3–Si6 1.876 → 1.986", "Si8–C5 1.906 → 1.945", "Si5–N1 1.784 → 1.754", "C1–Si9 1.865 → 1.835", "C4–Si10 1.873 → 1.844"], "columns": "atom | place at x = 0, in Å from the defect's middle | move to x = 1, in Å | moments at x = 0 and 1, in μB | Bader charges likewise", "nearest_atoms": ["O1 | 0.00 0.75 1.57 | -0.11 0.06 0.27 | 0.07 0.00 | -1.73 -1.75", "N1 | 0.00 -0.75 -1.57 | -0.02 -0.08 -0.06 | 0.07 0.00 | -2.35 -2.37", "Si1 | -1.57 0.26 1.77 | -0.07 -0.01 0.05 | 0.02 0.00 | 2.97 2.97", "Si2 | 1.58 0.27 1.76 | -0.09 0.08 -0.17 | 0.02 0.00 | 2.97 2.81", "Si3 | 1.51 -1.39 -0.88 | -0.02 0.02 0.00 | 0.02 0.00 | 2.94 2.93", "Si4 | -1.50 -1.41 -0.88 | -0.01 -0.02 -0.01 | 0.01 0.00 | 2.93 2.94", "Si5 | 0.01 -0.53 -3.34 | 0.00 -0.02 -0.02 | 0.01 0.00 | 2.92 2.93", "Si6 | 0.03 1.79 -0.59 | 0.18 -0.15 0.10 | 0.41 0.00 | 1.51 1.18", "Si7 | 0.02 3.18 1.45 | 0.03 -0.01 0.01 | 0.02 0.00 | 2.19 2.04", "C1 | -1.57 0.36 3.63 | -0.07 -0.02 0.05 | 0.00 0.00 | -2.87 -2.86", "C2 | 1.59 0.37 3.62 | 0.01 0.01 -0.06 | 0.00 0.00 | -2.87 -2.83", "Si8 | 0.01 1.27 4.15 | -0.01 -0.02 -0.06 | 0.00 0.00 | 2.85 2.84", "C3 | -1.55 2.24 -1.49 | 0.09 -0.07 0.07 | 0.04 0.00 | -2.87 -2.81", "C4 | 1.60 2.26 -1.50 | 0.04 0.05 -0.02 | 0.04 0.00 | -2.88 -2.92", "Si9 | -3.08 1.28 4.21 | -0.03 0.00 0.02 | 0.00 0.00 | 2.87 2.88", "Si10 | 1.59 4.02 -0.86 | 0.01 0.01 0.00 | 0.03 0.00 | 2.87 2.88", "C5 | 0.01 1.29 6.05 | -0.01 0.00 -0.02 | 0.00 0.00 | -2.85 -2.84"]}, "curves_in_HSE06": {"columns": "x | Q in u½Å | the cell's energy in eV above its own minimum, of N_C–O_C(0) | of N_C–O_C(-1). Brackets mark a point that the curve leaves out, as one charge's electrons are changing their state there or before it, and a dash one that wasn't obtained.", "points": ["-1.54 | -3.84 | 2.614 | (3.086)", "-1.17 | -2.91 | 1.423 | (1.933)", "-0.80 | -1.99 | 0.626 | (1.162)", "-0.41 | -1.02 | 0.154 | (0.676)", "0.00 | 0.00 | 0.000 | 0.384", "0.25 | 0.62 | 0.052 | 0.250", "0.50 | 1.24 | 0.205 | 0.131", "0.75 | 1.86 | 0.456 | 0.039", "1.00 | 2.48 | 0.802 | 0.000", "1.50 | 3.72 | 1.758 | 0.224", "1.79 | 4.44 | 2.499 | 0.635", "2.11 | 5.24 | (3.583) | 1.438", "2.42 | 6.01 | – | 2.649"]}, "host_crystal": {"primitive_cell_Å": ["3.0779 0.0000 0.0000", "-1.5390 2.6655 0.0000", "0.0000 0.0000 10.0772"], "supercell_matrix": [[0, 4, 0], [2, -1, -1], [-5, -2, 0]], "nearest_image_Å": 12.3, "means_over_directions_in_r²SCAN": {"optical_permittivity": 6.64, "static_permittivity": 10.0, "mean_longitudinal_optical_phonon_meV": 121}, "masses_of_one_band_and_valley_in_HSE06": {"electron": {"density_of_states": 0.35, "harmonic_mean": 0.34}, "hole": {"density_of_states": 1.6, "harmonic_mean": 0.68}}}, "notes_on_the_results": {"notes_with_values_in_HSE06_unless_they_name_another_method": ["N_C–O_C(0) is never the lowest charge (a negative U), by at least 0.08 eV: +1 and -1 are equal at 2.88 eV from the valence band's edge, though their lowest states and its own aren't all on one kind of site.", "This N_C–O_C(-1) lies 0.23 eV above the lowest that was found at that charge, and so is metastable. The level between the two charges' lowest states is at 2.80 eV from the valence band's edge.", "In r²SCAN the level lies outside the gap, so one of the two charges would give up its carrier to a band."]}, "run_times": ["HSE06 relaxation and search for lower electronic states in our DFT code, 4 runs (160 atoms): 25 to 43 s each on one H100.", "HSE06 in our DFT code: both charges' relaxations, the points of both curves, and the searches for lower electronic states (160 atoms): 232 s on one H100.", "HSE06 relaxation of the perfect supercell, and band edges in the primitive cell, in our DFT code (160 atoms): 17 s on one H200.", "HSE06 electron–phonon couplings with the band edges in our DFT code (160 atoms): 140 s on one H100.", "DD-r²SCAN in our DFT code: both charges' relaxations, the points of both curves, and the searches for lower electronic states (160 atoms): 327 s on one H100.", "DD-r²SCAN relaxation of the perfect supercell, and band edges in the primitive cell, in our DFT code (160 atoms): 22 s on one H200.", "HISS in our DFT code: both charges' relaxations, the points of both curves, and the searches for lower electronic states (160 atoms): 271 s on one H100.", "HISS relaxation of the perfect supercell, and band edges in the primitive cell, in our DFT code (160 atoms): 24 s on one H200.", "r²SCAN in our DFT code: both charges' relaxations, the points of both curves, and the searches for lower electronic states (160 atoms): 1,539 s on 32 vCPUs (AMD EPYC 9755).", "r²SCAN relaxation of the perfect supercell, and band edges in the primitive cell, in our DFT code (160 atoms): 27 s on 32 vCPUs (AMD EPYC)."]}